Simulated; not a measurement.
{"formula": "Cr2Ni6Pt", "space_group": "C2/m", "property": "magnetic moments under pressure", "method": {"name": "r²SCAN, from cells of slightly less and more volume with the shape and atoms relaxed, at 0 K", "program": "dft", "known_error": "In our tests of r²SCAN on three strongly magnetic metals, the net moment's fall with pressure was within 12% of the measured one in two of them, but three times too small in YFe₂, and in 29 crystals whose d ln m/d ln V was 1 or more, another meta-GGA found no magnetic order in half, and typically differed by a factor of two in the rest."}, "notes": ["The values leave out spin–orbit coupling.", "The remaining notes are on the crystal's structure and ground state.", "r²SCAN puts the magnetic metals Cr, Fe and Co too low in energy beside many of their compounds, so one that has been made can seem unstable, most of all where that element is among its competing phases.", "r²SCAN can give a metal moments that are too large, or that the real one lacks, and can choose the wrong order."], "values": {"log_moment_slope_with_log_volume": 2.24, "hydrostatic_bulk_modulus_GPa": 197}, "structure": {"cell": {"a": 8.051, "b": 3.582, "c": 7.6, "beta": 108.75}, "sites": [["Cr", "4i", 0.324, 0, 0.7667], ["Ni", "4i", 0.0026, 0, 0.3409], ["Ni", "4i", 0.3369, 0, 0.4498], ["Ni", "4i", 0.3346, 0, 0.1196], ["Pt", "2a", 0, 0, 0]], "relaxed_in": "r²SCAN", "starting_structure": "a calculated one from the Alexandria database"}, "ground_state": {"method": "r²SCAN", "program": "dft", "energy_above_hull_meV_per_atom": 79, "magnetic_order": "antiferromagnetic"}, "notes_on_the_results": {"notes": ["With 2% less and more volume (steps of 0.02 in ln V), and the shape and atoms relaxed, in the same magnetic order, the pressure changes by +4.15 and −3.73 GPa, which is a bulk modulus of 197 GPa. Each 1% of volume changes a by 0.33%, b by 0.35% and c by 0.32%, and the angles too.", "The integral of the spin density's size, which is 0.83 μB per atom, changes by −4.27% when squeezed and by +4.70% when stretched, so d ln m/d ln V is 2.24."]}, "run_times": {"this_property": ["r²SCAN relaxation in a fixed cell, 9 runs (18 atoms, 432 k-points, spin-polarised): from 37 s (1 step) to 3.8 min (4 steps) on 16 vCPUs, summing to 22 min."]}}